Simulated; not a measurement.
{"material": "perovskite SrZrO₃ with 1 Mg for Zr and 2 Ta for Zr in 8 formula units, in the lowest arrangement found, stress-free", "wanted": "its permittivity, soft modes and gap, as a capacitor's dielectric", "series": ["perovskite SrMO₃ with 1 Mg for M and 2 Ta for M in 8 formula units, in the lowest arrangement found, stress-free: M changes", "perovskite AZrO₃ with 1 Mg for Zr and 2 Ta for Zr in 8 formula units, in the lowest arrangement found, stress-free: A changes", "perovskite SrZrO₃ with 1 Mg for Zr in 8 formula units, made neutral, in the lowest arrangement found, stress-free: what makes it neutral changes", "perovskite SrZrO₃ with 1 Mg for Zr and 2 M for Zr in 8 formula units, in the lowest arrangement found, stress-free: M changes", "perovskite SrZrO₃ with 1 M for Zr and 2 Ta for Zr in 8 formula units, in the lowest arrangement found, stress-free: M changes"], "method": "Plane-wave PAW DFT in VASP 6.6.1 (a patched build, r10), at 0 K and without spin, in a neutral periodic cell, Sr₈Zr₅MgTa₂O₂₄. It has a cutoff of 600 eV, mostly the GW potentials, a correction for Pulay stress, and 8 k-points, moved a quarter of a step off Γ. The learned potential PET-MAD relaxed all 6 distinct arrangements of the added and missing atoms. It then searched for distortions from 190 shaken starts, and PBEsol relaxed its lowest 3 minima and went on from the lowest. The arrangements had two searches, of which the second and longer favoured symmetric ones, and replaced the first only if PBEsol put it 3 meV per formula unit lower. As the cell repeats, its added Mg and Ta atoms form endless sheets of sites under 4 Å apart. Each functional relaxed the atoms and the lattice itself, and went on downhill wherever a vibration at Γ was unstable, alone or with a strain, whose stiffness was taken from the learned potential. So only distortions with this cell's period were tried. Force constants are by central differences: along all 117 directions in PBEsol, and along the soft and polar ones (21 in r²SCAN+rVV10 and 21 in the LDA) in the others, with PBEsol's between the rest. Optical permittivities and Born charges are by perturbation theory, which VASP doesn't have for meta-GGAs. So each permittivity that is labelled r²SCAN+rVV10 has that functional's structure and forces, but PBEsol's optical part and Born charges on that structure. For fields of 1 MV/cm, the atoms are relaxed at fixed strain under the field's forces on their zero-field Born charges, with the symmetry that the field leaves. Gaps are on a finer mesh through Γ. A hybrid's is for the r²SCAN+rVV10 structure, as PBEsol's gap there plus the hybrid's change from it on a coarse mesh. The dielectric-dependent hybrid is PBE0 with its share of exact exchange set to 1 over PBEsol's mean optical permittivity there.", "definitions": "Permittivities are relative and at fixed strain, for one domain with classical ions at 0 K, and have no part from moving walls, hopping defects or carriers. a, b and c are the conventional axes of the ideal perovskite structure, as this cell deforms them. Where it shears them, values along a, b and c are along the three perpendicular directions that lie nearest to them. A mean is a third of the trace. A numerical range is for every force constant being 0.1 eV/Å² stiffer or softer, and a permittivity is given as over a value where a direction that carries a dipole is too flat to resolve. The permittivity between two fields is the change in electric displacement over the change in field, each applied to the relaxed cell. An axis's soft mode is the lowest transverse vibration that gives at least a tenth of the ions' permittivity along it, or else the one that gives most. Where several give about a tenth, a slight change in the forces can change which that is. A negative frequency is an imaginary one. A polar distortion is one that allows a polarisation which the ions on their ideal sites wouldn't, and may be only a dopant's off-centring. Shifts are from the nearest ideal sites, less the anions' mean shift. Their polarisation has no part from the electrons, and includes that of the atoms that move around a dopant or vacancy, which isn't ferroelectricity. Space groups hold within 0.012 Å, and coordinations are Hoppe's effective ones. A cell's framework is the bonds of the cations on Zr's sites, up to 1.3 times each one's mean length. The cell counts as its phase while it keeps most of the ideal framework's bonds, gains few others, and keeps roughly its shape, so it may be tilted, distorted, or rebuilt around a dopant.", "known_errors": ["Against measurements, where the first method is judged by marks that were set beforehand. In these checks alone, a cell with any polar distortion counts as having a 1/ε of 0, since none of the measured crystals is ferroelectric.", "1/ε of zirconates, hafnates, scandates and like perovskites at room temperature, in r²SCAN+rVV10, PBEsol and the LDA: 22 values are off by a mean 10%, 13% and 11%, or with signs −2.5%, −8% and −2.3% (mark 20%). That passes.", "1/ε between undoped oxides or their axes, in r²SCAN+rVV10, PBEsol and the LDA: 20 changes are off by 23%, 24% and 26% of their mean size (mark 50%); the sign is right in 20, 20 and 20 of 20 (mark 80%). That passes. Scored again afterwards, with each polar cell's own permittivity: 20 changes are off by 24%, 26% and 26% of their mean size; the sign is right in 20, 19 and 20 of 20.", "1/ε with doping or alloying, in rutile, perovskites and MgO, where Al in rutile has only a sign, in r²SCAN+rVV10, PBEsol and the LDA: 7 changes are off by 132%, 122% and 136% of their mean size (mark 50%); the sign is right in 8, 5 and 7 of 10 (mark 80%). That misses. Scored again afterwards, with each polar cell's own permittivity: 7 changes are off by 62%, 72% and 63% of their mean size; the sign is right in 8, 6 and 7 of 10.", "The permittivity in a field has no check against measurements for such oxides.", "Undoped oxides' soft modes at room temperature, in r²SCAN+rVV10, PBEsol and the LDA: 11 values are off by a mean 17%, 27% and 15%, or with signs −14%, −27% and −9% (mark 15%). That misses.", "Undoped oxides' lattice constants at room temperature, in r²SCAN+rVV10, PBEsol and the LDA: 12 values are off by a mean 0.2%, 0.3% and 1.2%, or with signs −0.2%, −0.3% and −1.2% (mark 0.5%). That passes.", "Undoped oxides' optical permittivity, which for the first method is PBEsol's on its structure, in r²SCAN+rVV10, PBEsol and the LDA: 7 values are off by a mean 15%, 16% and 15%, or with signs 15%, 16% and 15% (mark 10%). That misses.", "Undoped oxides' gaps, mostly optical ones, in HSE06, the dielectric-dependent hybrid, r²SCAN+rVV10, PBEsol and the LDA: 18 values are off by a mean 8%, 6%, 29%, 42% and 40%, or with signs −2.6%, 3.0%, −29%, −42% and −40% (mark 10%); 11 changes are off by 38%, 20%, 38%, 48% and 43% of their mean size (mark 50%); the sign is right in 10, 11, 10, 9 and 10 of 11 (mark 80%). That passes.", "A ferroelectric cell's permittivity is that of one frozen domain. So a dopant or strain that makes it more polar can lower it here, and yet raise it at room temperature, by bringing the Curie point nearer. No such permittivity has a check against measurements.", "A finer k-mesh moved a soft mode's force constant by up to 0.1 eV/Å² in rutile, anatase and SrTiO₃, which is about 3% of a permittivity of 100, and 30% of one of 1,000. Equivalent axes can differ by as much. Four cases were repeated whole on finer meshes, which moved their gaps by under 1%.", "In the first 63 repeats in Quantum ESPRESSO, with other potentials, PBEsol's 1/ε differed by a median 3%. Soft crystals differed more: KTaO₃'s permittivity was about 330 here and 2,500 there, and BaO's 109 and 75.", "A doped cell is one arrangement, and not an average over them. So the arrangement, and the cell's shape, can decide the sign of a change, and of a trend with the share.", "The learned potential slightly favours polar forms. Of the first 135 cells that were searched again from another seed, two ended lower, by 1 and 4 meV per formula unit. "], "static_permittivity_along_a_b_c": {"r²SCAN+rVV10": [37.5, 39.2, 35.8], "PBEsol": [40.3, 42.4, 37.9]}, "mean_static_permittivity": {"r²SCAN+rVV10": 37.5, "PBEsol": 40.2}, "principal_static_permittivities": {"r²SCAN+rVV10": [32.0, 34.3, 46.1], "PBEsol": [34.5, 37.9, 48.2]}, "optical_permittivity_along_a_b_c": {"PBEsol on the r²SCAN+rVV10 structure": [4.62, 4.61, 4.63], "PBEsol": [4.62, 4.6, 4.63]}, "along b (the most polarisable axis in PBEsol)": {"static_permittivity's_numerical_range": {"r²SCAN+rVV10": [37.5, 41.2], "PBEsol": [40.4, 44.8]}, "permittivity_between_fields_of_±1_MV_per_cm": {"r²SCAN+rVV10": 39.0, "PBEsol": 42.3}, "polarisation_gained_in_each_field_uC_per_cm2": {"r²SCAN+rVV10": [3.36, 3.36], "PBEsol": [3.66, 3.66]}, "energy_stored_in_each_field_J_per_cm3": {"r²SCAN+rVV10": [1.67, 1.67], "PBEsol": [1.83, 1.83]}}, "its_share_of_the_ions'_permittivity": {"r²SCAN+rVV10": [0.13, 0.15], "PBEsol": [0.12, 0.17]}, "the_cell's_lowest_and_highest_optical_vibration_per_cm": {"PBEsol": [66, 811]}, "gap_eV": {"r²SCAN+rVV10": 3.81, "PBEsol": 3.3, "HSE06": 4.86, "dielectric-dependent hybrid": 5.32}, "dielectric-dependent_hybrid's_share_of_exact_exchange": 0.217, "space_group": {"r²SCAN+rVV10": "P-1", "PBEsol": "P-1", "LDA": "P-1"}, "a_b_c_A": {"r²SCAN+rVV10": [4.054, 4.058, 4.064], "PBEsol": [4.048, 4.051, 4.059]}, "angles_deg": {"r²SCAN+rVV10": [90.1, 90.1, 90.0], "PBEsol": [90.1, 90.3, 90.0]}, "volume_per_formula_unit_A3": {"r²SCAN+rVV10": 66.86, "PBEsol": 66.55}, "mean_polar_shift_of_Zr_along_a_b_c_A": {"r²SCAN+rVV10": [0.0, 0.0, 0.0], "PBEsol": [0.0, 0.0, 0.0]}, "mean_angle_at_the_anions_that_join_octahedra_deg": {"r²SCAN+rVV10": 158.8, "PBEsol": 157.6}, "what_explains_them_in_r²SCAN+rVV10": {"by_element": {"Sr": {"mean_bond_A": 2.696, "shortest_bond_A": 2.475, "coordination": 8.6, "largest_shift_A": 0.26, "mean_PBEsol_born_charge_along_a_b_c_e": [2.54, 2.5, 2.54]}, "Mg": {"mean_bond_A": 2.093, "shortest_bond_A": 2.036, "coordination": 5.9, "largest_shift_A": 0.0, "mean_PBEsol_born_charge_along_a_b_c_e": [2.43, 2.61, 2.61]}, "Ta": {"mean_bond_A": 1.989, "shortest_bond_A": 1.958, "coordination": 6.0, "largest_shift_A": 0.0, "mean_PBEsol_born_charge_along_a_b_c_e": [7.09, 6.48, 6.49]}, "Zr": {"mean_bond_A": 2.09, "shortest_bond_A": 2.058, "coordination": 6.0, "largest_shift_A": 0.0, "mean_PBEsol_born_charge_along_a_b_c_e": [5.84, 6.01, 6.01]}, "O": {"largest_shift_A": 0.52, "mean_PBEsol_born_charge_along_a_b_c_e": [-2.75, -2.73, -2.75]}}, "framework's_bonds": {"ideal": 48, "lost": 0, "new": 0}, "valence_edge": {"over_the_mean_potential_at_the_oxygen_cores_eV": 121.76, "elements'_shares": {"O": 0.95}}, "conduction_edge": {"over_the_mean_potential_at_the_oxygen_cores_eV": 125.57, "elements'_shares": {"Ta": 0.44, "Zr": 0.43, "O": 0.09}}}, "changes": {"from": "perovskite SrZrO₃, stress-free", "1000 over the mean static permittivity": {"r²SCAN+rVV10": -2.4, "PBEsol": -1.9, "methods_agree_on_the_sign": "yes"}, "the permittivity between fields of ±1 MV/cm along the most polarisable axis": {"r²SCAN+rVV10": 3.1, "PBEsol": 2.9, "methods_agree_on_the_sign": "yes"}, "the gap, in eV": {"r²SCAN+rVV10": -0.49, "PBEsol": -0.46, "HSE06": -0.49, "dielectric-dependent hybrid": -0.45, "methods_agree_on_the_sign": "yes"}}, "r²SCAN+rVV10_structure": {"cell_A": [[8.109, 0.001, -0.009], [0.001, 8.116, -0.004], [-0.009, -0.004, 8.128]], "fractional_positions": {"Sr": "0.9939 0.0086 0.0200; 0.9993 0.0068 0.5069; 0.0176 0.4880 0.0054; 0.0180 0.4882 0.4771; 0.4820 0.0118 0.0229; 0.4824 0.0120 0.4946; 0.5007 0.4932 0.9931; 0.5061 0.4914 0.4800", "Mg": "0.2500 0.2500 0.2500", "Ta": "0.2500 0.2500 0.7500; 0.2500 0.7500 0.2500", "Zr": "0.2500 0.7500 0.7500; 0.7500 0.2500 0.2500; 0.7500 0.2500 0.7500; 0.7500 0.7500 0.2500; 0.7500 0.7500 0.7500", "O": "0.2713 0.2685 0.9894; 0.0013 0.2763 0.2269; 0.2282 0.9894 0.2298; 0.2287 0.2315 0.5106; 0.0074 0.2097 0.7725; 0.2939 0.0063 0.7633; 0.2865 0.7303 0.0060; 0.0075 0.7234 0.2128; 0.2718 0.5106 0.2702; 0.2135 0.7697 0.4940; 0.0027 0.7954 0.7852; 0.2061 0.4937 0.7367; 0.7263 0.2011 0.9979; 0.4987 0.2237 0.2731; 0.7836 0.9980 0.2911; 0.7737 0.2989 0.5021; 0.4926 0.2903 0.7275; 0.7199 0.0011 0.6934; 0.7123 0.7986 0.0010; 0.4925 0.7766 0.2872; 0.7164 0.5020 0.2089; 0.7877 0.7014 0.4990; 0.4973 0.7046 0.7148; 0.7801 0.4989 0.8066"}}, "run_times": ["a search with the learned potential PET-MAD (40 atoms): 299 s on 16 vCPUs (AMD EPYC).", "a search with the learned potential PET-MAD (40 atoms): 314 s on 32 vCPUs (AMD EPYC).", "PBEsol relaxation in VASP, 4 runs (40 atoms): 349 to 709 s each on 32 vCPUs (AMD EPYC, Intel Xeon).", "PBEsol forces on displaced atoms in VASP, 8 runs (40 atoms): 981 to 2,108 s each on 32 vCPUs (AMD EPYC, Intel Xeon).", "r²SCAN+rVV10 relaxation in VASP (40 atoms): 1,098 s on 32 vCPUs (Intel Xeon).", "PBEsol permittivity and Born charges by perturbation theory in VASP, 2 runs (40 atoms): 983 to 1,590 s each on 32 vCPUs (AMD EPYC, Intel Xeon).", "r²SCAN+rVV10 forces on displaced atoms in VASP, 7 runs (40 atoms): 833 to 1,127 s each on 32 vCPUs (AMD EPYC, Intel Xeon).", "r²SCAN+rVV10 relaxation under constant forces in VASP (40 atoms): 917 s on 32 vCPUs (Intel Xeon).", "r²SCAN+rVV10 levels on a fine mesh in VASP (40 atoms): 981 s on 32 vCPUs (AMD EPYC).", "PBEsol relaxation under constant forces in VASP (40 atoms): 253 s on 32 vCPUs (AMD EPYC).", "PBEsol levels on a fine mesh in VASP, 2 runs (40 atoms): 498 to 647 s each on 32 vCPUs (AMD EPYC).", "LDA relaxation in VASP (40 atoms): 402 s on 32 vCPUs (Intel Xeon).", "LDA forces on displaced atoms in VASP, 3 runs (40 atoms): 365 to 1,291 s each on 32 vCPUs (AMD EPYC, Intel Xeon).", "LDA permittivity and Born charges by perturbation theory in VASP (40 atoms): 1,091 s on 32 vCPUs (AMD EPYC).", "LDA relaxation under constant forces in VASP (40 atoms): 221 s on 32 vCPUs (Intel Xeon).", "LDA levels on a fine mesh in VASP (40 atoms): 711 s on 32 vCPUs (AMD EPYC).", "HSE06 single point in VASP (40 atoms): 2,785 s on 32 vCPUs (Intel Xeon).", "dielectric-dependent hybrid single point in VASP (40 atoms): 1,489 s on 32 vCPUs (AMD EPYC)."]}